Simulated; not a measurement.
{"material": "amorphous La₄₃Al₂₂Hf₁₈Zr₁₇ oxynitride with 46% N", "nominal_atomic_percent": {"Al": 9.31, "Hf": 7.62, "La": 18.21, "N": 26.52, "O": 31.14, "Zr": 7.2}, "how_its_cells_were_made": "The learned potential PET-MAD-S 1.6 cooled 6 melts of about 99 atoms (starting temperature 3800 to 4400 K) at 83 to 98 K/ps, with its pressure corrected to DFT's, to 45% of their starting temperature, and then to 300 K in a few ps. VASP, in r²SCAN+rVV10 without spin, then relaxed each glass's atoms and volume at 0 K. Springs kept the hot anions from pairing. So fast a quench leaves more disorder than a real glass has, and the composition may really crystallise or unmix.", "cell": "Number 1 of 6. One cell's values scatter about the glass's.", "atoms_in_the_cell": {"Al": 10, "Hf": 7, "La": 18, "N": 26, "O": 31, "Zr": 7}, "structure": {"method": "A learned potential's quench, last relaxed in r²SCAN+rVV10 by our DFT code.", "cubic_cell_side_angstrom": 11.398, "positions_angstrom": {"Al": [[5.81, 4.99, 7.42], [10.66, 7.7, 0.79], [10.41, 3.43, 1.59], [2.13, 10.99, 2.16], [3.72, 2.36, 2.83], [5.79, 3.78, 2.22], [6.75, 3.83, 10.43], [4.0, 7.55, 6.77], [9.57, 2.02, 3.98], [1.03, 10.17, 11.03]], "Hf": [[1.31, 2.16, 0.58], [9.04, 6.98, 6.84], [3.55, 9.97, 8.44], [0.8, 9.28, 6.94], [3.94, 9.81, 5.21], [4.68, 5.87, 0.82], [4.22, 9.1, 0.52]], "La": [[10.71, 5.16, 4.26], [1.44, 0.87, 8.7], [9.63, 9.3, 9.31], [1.29, 0.92, 4.95], [1.8, 8.17, 3.31], [5.69, 7.83, 3.34], [1.95, 7.29, 9.57], [3.73, 4.94, 4.55], [9.49, 1.88, 10.43], [1.64, 5.35, 1.45], [6.46, 0.05, 9.43], [3.19, 4.04, 8.99], [9.25, 0.86, 6.88], [4.75, 1.57, 6.52], [6.9, 0.18, 2.94], [6.18, 7.41, 9.32], [9.57, 8.86, 4.06], [10.15, 5.5, 9.74]], "N": [[2.63, 10.72, 6.51], [5.46, 1.97, 2.22], [1.42, 9.89, 9.23], [4.08, 0.52, 8.66], [6.14, 7.27, 0.42], [5.88, 10.21, 4.62], [2.28, 9.69, 0.88], [10.93, 2.61, 5.31], [3.86, 4.2, 2.19], [8.67, 9.01, 6.41], [6.23, 5.32, 3.32], [2.73, 1.27, 1.76], [6.8, 0.44, 7.06], [3.8, 7.76, 4.97], [2.71, 2.42, 10.6], [3.71, 7.32, 1.87], [8.92, 0.13, 9.16], [9.01, 7.17, 0.22], [8.87, 6.39, 4.82], [4.07, 8.56, 9.98], [0.41, 10.96, 2.98], [0.3, 0.54, 11.27], [9.69, 1.82, 2.04], [5.13, 9.0, 7.28], [6.5, 4.54, 0.7], [5.59, 3.85, 6.04]], "O": [[0.38, 6.69, 11.24], [5.81, 4.65, 9.16], [7.34, 9.31, 10.18], [0.29, 8.59, 5.15], [9.61, 4.88, 2.05], [2.46, 8.09, 7.44], [8.71, 10.24, 1.86], [1.63, 5.75, 3.82], [8.58, 7.03, 8.83], [11.34, 11.13, 6.88], [10.33, 5.27, 6.96], [5.95, 9.61, 1.78], [4.85, 11.08, 0.01], [10.72, 2.43, 8.4], [6.17, 2.15, 10.57], [7.9, 7.74, 2.61], [8.45, 3.93, 10.02], [10.99, 7.94, 7.92], [3.3, 2.35, 4.53], [3.27, 5.59, 10.84], [0.66, 3.43, 2.28], [4.34, 6.03, 7.53], [8.47, 3.37, 4.33], [10.86, 9.39, 0.17], [2.03, 2.71, 7.19], [3.03, 10.39, 3.57], [1.13, 4.98, 8.66], [11.07, 7.49, 2.48], [8.87, 0.46, 4.45], [7.13, 6.02, 6.87], [11.1, 3.56, 11.33]], "Zr": [[7.61, 8.78, 0.75], [6.81, 9.93, 6.4], [7.34, 4.85, 4.98], [4.42, 1.53, 0.22], [10.46, 11.29, 1.6], [7.93, 5.93, 1.53], [0.17, 3.63, 7.12]]}}, "density": {"method": "The volume that VASP's r²SCAN+rVV10 gave after the learned potential's quench.", "known_error": "It was 4% from the measured density (root mean square) in 45 oxide glasses and dense films.", "g_per_cm3": 6.19}, "thermal_conductivity": {"method": "Calculated by the harmonic theory of Allen and Feldman, in r²SCAN+rVV10 without spin, by our plane-wave PAW DFT code. That relaxed the cell's atoms again at its volume, to 0.003 eV/Å, and found its force constants by perturbation theory, at 500 eV and Γ. They were interpolated to 4×4×4 wavevectors, with the long-ranged forces of the Born charges. A mode's diffusivity sums its couplings to the others by the heat flux, and we gave that sum's delta function a Gaussian's standard deviation of 1 meV, which is four spacings of the lower half of the modes. The modes have Bose–Einstein statistics, and the structure is frozen at every temperature. Anharmonicity, the long free paths of sound waves, any electrons' heat and a film's interfaces are left out.", "known_error": "It usually reads low, and it failed its check on films. For about 55 bulk oxide glasses at room temperature, it gave a median 0.8 of the measured value, and 0.65 to 1.1 for eight in ten. About a quarter of those were measured as diffusivities, which we multiplied by our own heat capacities. For 19 oxide and nitride films the median was 0.8 too, but that range was 0.5 to 1.6, and it predicted the changes between one laboratory's films no better than assuming none. In–Zn and In–Ga–Zn oxides read 0.45 to 0.75, and no oxide of Hf or Zr could be checked. Other temperatures are nearly unchecked, and the cold values can be much lower still, as Si₃N₄'s was at 100 K.", "at_300_k_w_per_m_k": 0.766, "along_x_y_and_z_at_300_k_w_per_m_k": [0.802, 0.765, 0.731], "by_temperature_w_per_m_k": {"100 K": 0.399, "150 K": 0.542, "200 K": 0.644, "250 K": 0.716, "300 K": 0.766, "400 K": 0.827, "500 K": 0.861, "600 K": 0.881}}, "dielectric_response": {"method": "Perturbation theory in r²SCAN+rVV10 by our DFT code, on a shifted 2×2×2 mesh, with the ions' part from the harmonic modes at Γ. One soft mode can dominate that part in a cell.", "known_error": "These weren't themselves checked against measurements. In 356 oxide cells both constants were a median 2% above those of a method in VASP, whose static constant erred by about 25% against measured oxides. That one was 1.6 to 1.8 times too high for five of nine films with much La or Zr, and only 0.4 to 0.6 of the four highest measured constants, those of Nb₂O₅, SrTa₂O₆, LaLuO₃ and a bismuth borate.", "electronic_dielectric_constant": 5.24, "static_dielectric_constant": 23.2, "mean_born_charges_e": {"Al": 2.66, "Hf": 4.27, "La": 4.11, "N": -3.08, "O": -2.61, "Zr": 4.37}}, "run_times": ["r²SCAN+rVV10 relaxation, perturbation theory with a field and Allen–Feldman sums in our DFT code (99 atoms): 631 s on 16 vCPUs (AMD EPYC)."]}